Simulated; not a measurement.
{"formula": "Cs2NpI4Cl2", "space_group": "C2/m", "property": "Bader charges", "method": {"name": "r²SCAN+U (U = 1 eV on Np), with Bader's analysis of the density", "program": "our DFT code", "known_error": "In our tests on over 100 crystals, our DFT code's and VASP's mean charges of an element differed by 0.01 e in the median, and by about 0.3 e at most, in perchlorates, where our DFT code's match a calculation with all the electrons."}, "notes": ["A Bader charge is not an oxidation state: in a salt it's usually smaller, and in an alloy it also counts how the atoms share the space.", "Our own script averages the atoms' charges, and gives any maximum of the density on a bond between two like atoms of a non-metal or metalloid to those atoms.", "The values leave out spin–orbit coupling.", "The remaining notes are on the crystal's structure and ground state.", "The ground state's moments on neptunium are the spins alone, without the orbital moments that spin–orbit coupling brings. The real moments on neptunium, and their order, may be quite different, or they may vanish.", "r²SCAN+U can choose the wrong magnetic order, or give one to a crystal that really has none."], "structure": {"cell": {"a": 13.666, "b": 8.477, "c": 6.829, "beta": 98.2}, "sites": [["Cs", "4i", 0.3393, 0, 0.7036], ["Np", "2a", 0, 0, 0], ["I", "8j", 0.101, 0.2538, 0.7907], ["Cl", "4i", 0.1478, 0, 0.281]], "relaxed_in": "r²SCAN+U (U = 1 eV on Np)", "starting_structure": "a calculated one from the Alexandria database"}, "values": {"mean_charges_e": {"Cs": 0.86, "Np": 2.1, "I": -0.62, "Cl": -0.68}, "mean_basin_volumes_Å3": {"Cs": 41.7, "Np": 20.2, "I": 53.3, "Cl": 36.4}}, "ground_state": {"method": "r²SCAN+U", "program": "our DFT code", "energy_above_hull_meV_per_atom": 23, "magnetic_order": "antiferromagnetic"}, "run_times": {"this_property": ["Our DFT code, r²SCAN+U single point with Bader charges (18 atoms, 72 k-points, spin-polarised): 3.4 min on 16 vCPUs (Intel Xeon)."]}}